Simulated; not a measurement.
{"film": "amorphous GeO₂", "guest": "In", "charge": "+1", "method": "Plane-wave PAW DFT in our DFT code, at Γ, in fixed periodic cells with one added atom of the guest. Many starts were proposed by a learned potential, and r²SCAN found every structure here, with a cutoff of 330 eV, coarse grids and a held total spin. Energies are single points at those structures, with a free spin and the program's search for lower electronic states, in r²SCAN, r²SCAN+rVV10 and PBEsol at 570 eV, and in HSE06 and DD-PBE0 at 510 eV. (The cutoffs are smooth, and the program's warnings quote their upper ends, 10% higher.) Another method may prefer another site, spin or path than r²SCAN's. DD-PBE0 is PBE0 with 1/ε∞ of exact exchange, here 0.4. A full shell with a wide gap was tested for a magnetic state only in r²SCAN. There is no spin–orbit coupling, and no thermal or zero-point term. A cell's highest filled and lowest empty Kohn–Sham levels are given where they lie at the guest, shifted for its images, which can put them outside the gap.", "cells": "The film is modelled by 6 periodic cells, with no surface, which were chosen from 11 for a low energy and a wide gap. First the learned potential PET-MAD-S 1.6 quenched them from the melt at a median rate of about 60 K/ps, with springs to keep hot anions from pairing. r²SCAN, in an earlier build of our DFT code, then aged each by keeping whichever of over 100 local disturbances lowered it, and r²SCAN+rVV10 relaxed it to zero stress. This record uses 2 of them.", "check_against_measurements": "This film and charge haven't been checked. In the method's main check, which it missed, singly charged ions' barriers in SiO₂ and As₂Se₃ were about a quarter too low. Six looser comparisons were from 56% too low to 31% too high, and four disputed or doubtful measurements were missed by factors of 2 to 9.", "known_errors": "Cells' barriers scatter by a median 21% of their mean. A missed chain leaves a barrier too high, and a missed site too low. Searched twice as hard from another seed, 11 barriers under 2.8 eV moved by a mean of 7% (37% at worst). Higher ones are usually too high: 11 moved by a mean of 12% (39% at worst), mostly downwards. The RPA, at r²SCAN's structures, differed from 113 full shells' barriers by a mean of 4%, and VASP's r²SCAN from 14 barriers by 1%. In cells four times as large, 9 barriers at charge +1 moved by a mean of 1.4%, and 3 other saddles weren't found again. Real films have rarer and deeper traps, and other defects, than a few small cells do.", "film_alone": {"atoms_in_a_cell": {"Ge": 36, "O": 72}, "density_g_per_cm3": 3.45, "r²SCAN_permittivity_at_Γ_as_a_median_of_three_cells": {"static": 5.12, "optical": 2.5}, "gap_at_Γ_eV": {"r²SCAN": 4.08, "r²SCAN+rVV10": 4.04, "PBEsol": 3.39, "HSE06": 5.33, "DD-PBE0": 7.73}}, "definitions": "A cell's barrier is the highest top on the lowest chain of hops found that takes the guest from its lowest site to a site at least 10 Å away, and counts from the lowest site. The search, in r²SCAN, pulled the guest from the low sites in many directions, ran elastic bands between some of them, converged the saddles that mattered, and relaxed to both sides of each. The other methods were run only at the first site and r²SCAN's one or two highest tops, so they can miss their own highest. It's that atom's own barrier, with no field and no other defect. The charge is the whole cell's, and the barrier has no correction for its images. The film's strain energy is that of its atoms as they stand, with the guest taken away, over the untouched film. Its lasting change compares the last site with the first, each emptied and relaxed. Two of the film's atoms count as bonded up to 0.33 Å over their covalent radii's sum, unless both are Si, Ge, B or P and they share two or more N, O or C neighbours. A bond is listed as broken or made only if their distance also changes by over 0.5 Å, and a metal's contacts with metals, Si or Ge aren't listed.", "this_charge's_mean_energy_over_the_stablest_at_mid-gap_eV": {"r²SCAN": 0.0, "HSE06": 0.0}, "mean_barrier_eV": {"r²SCAN": 0.5, "r²SCAN+rVV10": 0.47, "PBEsol": 0.4, "HSE06": 0.58, "DD-PBE0": 0.6}, "methods_spread_percent_of_r²SCAN's": 40, "methods_agree_on_the_cells'_order": true, "rates": {"about": "log₁₀ of the rate a second of such a move, from each method's mean barrier, with an assumed prefactor of 10¹³ a second, no field, and the film and the charge unchanged. An error of 0.2 eV is 1.5 powers of ten at 400 °C.", "100 °C": {"r²SCAN": 6.2, "r²SCAN+rVV10": 6.7, "PBEsol": 7.6, "HSE06": 5.2, "DD-PBE0": 4.9, "r²SCAN's_slowest_and_fastest_cells": [5.2, 7.3]}, "400 °C": {"r²SCAN": 9.3, "r²SCAN+rVV10": 9.5, "PBEsol": 10.0, "HSE06": 8.7, "DD-PBE0": 8.5, "r²SCAN's_slowest_and_fastest_cells": [8.7, 9.8]}}, "by_cell": {"cell 1": {"search": "72 pulls and 3 bands met 21 sites and 4 converged saddles, in 1,975 force calls, until nothing was left to try.", "barrier_eV": {"r²SCAN": 0.58, "r²SCAN+rVV10": 0.56, "PBEsol": 0.44, "HSE06": 0.66, "DD-PBE0": 0.67}, "r²SCAN": {"lowest_site": {"film's_bonds_changed": "none", "neighbours_Å": "none (the nearest is O at 2.87)", "guest's_Bader_charge_e": 0.93, "cell's_moment_μB": 0, "highest_filled_level": {"over_the_film's_valence_edge_eV": 0.05, "share_on_the_guest": 0.57}, "film's_strain_energy_eV": 0.25, "atoms_within_3.6_Å_of_the_guest_xyz": "O -0.84 2.35 1.42; O -2.71 -0.90 0.60; O 0.57 -0.84 2.75; O 1.77 2.20 0.88; O -1.67 -0.70 -2.45; O -1.75 1.98 -1.85; O 3.30 -0.94 -0.54; O -1.45 -3.20 -0.54"}, "highest_top": {"distance_from_the_lowest_site_Å": 6.6, "film's_bonds_changed_since_then": "none", "neighbours_Å": "O 2.54, O 2.56, O 2.65", "guest's_Bader_charge_e": 0.94, "cell's_moment_μB": 0, "highest_filled_level": {"over_the_film's_valence_edge_eV": 0.91, "share_on_the_guest": 0.54}, "film's_strain_energy_eV": 0.56, "atoms_within_3.6_Å_of_the_guest_xyz": "O 1.92 -0.57 1.55; O -0.45 2.19 -1.24; O 2.47 0.00 -0.97; O -0.64 -2.79 0.38; O -2.80 -0.96 0.13; O -2.32 0.23 -2.28; Ge 3.35 -0.46 0.51; O 1.92 -2.84 -0.59; Ge -1.81 1.88 -2.33; Ge -2.32 -2.49 0.86"}, "hops": [{"top_eV": 0.54, "neighbours_at_the_top_Å": "O 2.58", "next_site_eV": 0.39, "neighbours_there_Å": "O 2.56", "guest_moves_Å": 5.7, "film's_largest_move_Å": 0.3, "lesser_sites_passed": 1}, {"top_eV": 0.58, "neighbours_at_the_top_Å": "O 2.54, O 2.56, O 2.65", "next_site_eV": 0.14, "neighbours_there_Å": "O 2.62", "guest_moves_Å": 5.0, "film's_largest_move_Å": 0.2}, {"top_eV": 0.36, "neighbours_at_the_top_Å": "O 2.66", "next_site_eV": 0.2, "neighbours_there_Å": "O 2.46, O 2.62", "guest_moves_Å": 3.8, "film's_largest_move_Å": 0.2}], "film's_bonds_changed_at_the_end": "none", "lasting_change_in_the_film_eV": 0.0}}, "cell 2": {"search": "196 pulls and 2 bands met 24 sites and 7 converged saddles, in 4,223 force calls, of which the last 3,710 gained little or nothing.", "barrier_eV": {"r²SCAN": 0.42, "r²SCAN+rVV10": 0.38, "PBEsol": 0.35, "HSE06": 0.51, "DD-PBE0": 0.52}, "r²SCAN": {"lowest_site": {"film's_bonds_changed": "none", "neighbours_Å": "O 2.59", "guest's_Bader_charge_e": 0.92, "cell's_moment_μB": 0, "highest_filled_level": {"over_the_film's_valence_edge_eV": -0.14, "share_on_the_guest": 0.61}, "film's_strain_energy_eV": 0.27, "atoms_within_3.6_Å_of_the_guest_xyz": "O -0.71 0.85 2.34; O 2.28 0.58 -1.36; O -2.06 2.02 -0.88; O 2.24 1.89 1.01; O -0.15 3.16 0.98"}, "highest_top": {"distance_from_the_lowest_site_Å": 10.0, "film's_bonds_changed_since_then": "none", "neighbours_Å": "O 2.63, O 2.67", "guest's_Bader_charge_e": 0.92, "cell's_moment_μB": 0, "highest_filled_level": {"over_the_film's_valence_edge_eV": -0.0, "share_on_the_guest": 0.53}, "film's_strain_energy_eV": 0.3, "atoms_within_3.6_Å_of_the_guest_xyz": "O 1.08 2.39 -0.04; O -0.28 -2.06 1.67; O -0.86 -1.39 -2.32; O -2.34 -2.22 -0.11; O -1.28 1.17 -2.99; Ge -1.47 -2.82 -1.49; O -3.26 1.09 -0.97; Ge -1.98 -2.53 1.58; Ge 0.41 3.28 -1.43"}, "hops": [{"top_eV": 0.19, "neighbours_at_the_top_Å": "none (the nearest is O at 2.69)", "next_site_eV": 0.1, "neighbours_there_Å": "none (the nearest is O at 2.80)", "guest_moves_Å": 5.5, "film's_largest_move_Å": 0.2, "lesser_sites_passed": 2}, {"top_eV": 0.14, "neighbours_at_the_top_Å": "O 2.57", "next_site_eV": 0.03, "neighbours_there_Å": "O 2.56, O 2.57", "guest_moves_Å": 5.1, "film's_largest_move_Å": 0.2, "lesser_sites_passed": 2}, {"top_eV": 0.42, "neighbours_at_the_top_Å": "O 2.63, O 2.67", "next_site_eV": 0.31, "neighbours_there_Å": "O 2.46", "guest_moves_Å": 3.1, "film's_largest_move_Å": 0.2}], "film's_bonds_changed_at_the_end": "none", "lasting_change_in_the_film_eV": 0.0}}}, "run_times": ["further relaxations at one charge, in r²SCAN at the searches' cutoff, in our DFT code, 2 runs (109 atoms): 50 to 64 s each on one H100.", "a stretch of the search for hops, in r²SCAN at the searches' cutoff, in our DFT code, 2 runs (109 atoms): 212 to 440 s each on one H100.", "single points in r²SCAN, with the search for lower states, in our DFT code, 4 runs (108 to 109 atoms): 174 to 494 s each on 8 vCPUs (AMD EPYC 9755).", "single points in r²SCAN, then r²SCAN+rVV10, then PBEsol, with the search for lower states, in our DFT code, 5 runs (109 atoms): 110 to 146 s each on 8 vCPUs (AMD EPYC 9755).", "single points in HSE06, then DD-PBE0, with the search for lower states, in our DFT code, 5 runs (109 atoms): 18 to 26 s each on one H100.", "relaxations of the film with the guest taken out, in r²SCAN at the searches' cutoff, in our DFT code, 2 runs (108 atoms): 182 to 186 s each on 4 vCPUs (AMD EPYC 9755)."]}